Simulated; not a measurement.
{"formula": "MgFeIr2", "space_group": "Fm-3m", "property": "magnetic moments under pressure", "method": {"name": "r²SCAN, from cells of slightly less and more volume with the shape and atoms relaxed, at 0 K", "program": "dft", "known_error": "In our tests of r²SCAN on three strongly magnetic metals, the net moment's fall with pressure was within 12% of the measured one in two of them, but three times too small in YFe₂, and in 29 crystals whose d ln m/d ln V was 1 or more, another meta-GGA found no magnetic order in half, and typically differed by a factor of two in the rest."}, "notes": ["The values leave out spin–orbit coupling.", "The remaining notes are on the crystal's structure and ground state.", "r²SCAN puts the magnetic metals Cr, Fe and Co too low in energy beside many of their compounds, so one that has been made can seem unstable, most of all where that element is among its competing phases.", "r²SCAN can give a metal moments that are too large, or that the real one lacks, and can choose the wrong order."], "structure": {"cell": {"a": 6.065}, "sites": [["Mg", "4a", 0, 0, 0], ["Fe", "4b", 0.5, 0.5, 0.5], ["Ir", "8c", 0.25, 0.25, 0.25]], "relaxed_in": "r²SCAN", "starting_structure": "a calculated one from the Open Quantum Materials Database"}, "values": {"log_moment_slope_with_log_volume": 0.35, "hydrostatic_bulk_modulus_GPa": 210}, "ground_state": {"method": "r²SCAN", "program": "dft", "energy_above_hull_meV_per_atom": 16, "magnetic_order": "ferromagnetic"}, "notes_on_the_results": {"notes": ["With 2% less and more volume (steps of 0.02 in ln V), and the shape and atoms relaxed, in the same magnetic order, the pressure changes by +4.39 and −4.00 GPa, which is a bulk modulus of 210 GPa.", "The integral of the spin density's size, which is 1.17 μB per atom, changes by −0.71% when squeezed and by +0.70% when stretched, so d ln m/d ln V is 0.35. The net moment changes by −0.014 and +0.014 μB per formula unit."]}, "run_times": {"this_property": ["r²SCAN relaxation in a fixed cell, 3 runs (4 atoms, 16×16×16 k-mesh, spin-polarised, 1 step): 11 to 16 s each on 16 vCPUs (Intel Xeon), summing to 38 s."]}}